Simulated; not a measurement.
{"formula": "C13H13N3O3", "space_group": "P-1", "property": "effective masses", "method": {"name": "r²SCAN+rVV10 without spin–orbit coupling or phonons, as the bare bands' conductivity masses, averaged over each edge's carriers at 300 K", "program": "The DFT code and BoltzTraP2 26.3.1", "known_error": "We have no test on crystals of molecules or on bands as narrow as its electrons', whose masses depend strongly on the functional, and whose real carriers often hop as small polarons."}, "notes": ["A carrier's mass is the harmonic mean over directions.", "The distance to the next band is the least at one k-point, among the states within 0.1 eV of the edge.", "Values are capped at 50 mₑ. A heavier mass is only rough, and the interpolation's noise can make it far too light.", "Coordinates of k are in the reciprocal axes of the conventional cell."], "caution": "The crystal's structure or ground state is in some doubt; see the notes after the results.", "structure": {"cell": {"a": 7.871, "b": 8.094, "c": 10.227, "alpha": 67.89, "beta": 75.48, "gamma": 76.19}, "sites": [["C", "2i", 0.0053, 0.3249, 0.1635], ["C", "2i", 0.1318, 0.7812, 0.8035], ["C", "2i", 0.1568, 0.5181, 0.147], ["C", "2i", 0.2285, 0.1549, 0.0119], ["C", "2i", 0.2484, 0.1509, 0.4342], ["C", "2i", 0.2559, 0.4453, 0.5138], ["C", "2i", 0.2542, 0.0016, 0.3962], ["C", "2i", 0.2692, 0.4101, 0.0727], ["C", "2i", 0.2985, 0.729, 0.7412], ["C", "2i", 0.3955, 0.2397, 0.3873], ["C", "2i", 0.4058, 0.9382, 0.3128], ["C", "2i", 0.4484, 0.9737, 0.733], ["C", "2i", 0.4489, 0.8223, 0.6978], ["H", "2i", 0.0944, 0.9054, 0.8287], ["H", "2i", 0.1306, 0.1974, 0.5006], ["H", "2i", 0.1345, 0.489, 0.4683], ["H", "2i", 0.1392, 0.9335, 0.4325], ["H", "2i", 0.1559, 0.1955, 0.9237], ["H", "2i", 0.2046, 0.0225, 0.0878], ["H", "2i", 0.2344, 0.3393, 0.618], ["H", "2i", 0.2922, 0.5595, 0.5259], ["H", "2i", 0.3224, 0.6035, 0.7193], ["H", "2i", 0.33, 0.0216, 0.798], ["H", "2i", 0.3702, 0.1504, 0.9698], ["H", "2i", 0.4038, 0.4108, 0.0145], ["H", "2i", 0.4085, 0.8223, 0.283], ["O", "2i", 0.0869, 0.7586, 0.2261], ["O", "2i", 0.3518, 0.7063, 0.1037], ["O", "2i", 0.4018, 0.3859, 0.4182], ["N", "2i", 0.0048, 0.5339, 0.7975], ["N", "2i", 0.172, 0.2887, 0.0835], ["N", "2i", 0.2004, 0.6683, 0.1607]], "relaxed_in": "r²SCAN+rVV10", "starting_structure": "a measured one from the Crystallography Open Database"}, "values": {"electron_mass_mₑ": 8.5, "electron_masses_by_direction_mₑ": {"at 21° from [11−1]": 3.2, "at 12° from [1−11]": 38, "at 13° from [011]": "over 50"}, "electron_density_of_states_mass_mₑ": 12, "effective_density_of_conduction_states_at_300_K_per_cm3": 1.1e+21, "conduction_bottom_at": "near k = (0.28, 0.43, 0.53)", "distance_to_the_next_conduction_band_eV": 0.0, "hole_mass_mₑ": 1.5, "hole_masses_by_direction_mₑ": {"at 18° from [11−1]": 0.66, "at 2° from [1−11]": 2.4, "at 20° from [1−1−1]": "over 50"}, "hole_density_of_states_mass_mₑ": 3.1, "effective_density_of_valence_states_at_300_K_per_cm3": 1.4e+20, "valence_top_at": "zone-boundary point k = (0.5, 0.5, 0)", "distance_to_the_next_valence_band_eV": 0.28}, "ground_state": {"method": "r²SCAN+rVV10", "program": "dft", "energy_above_hull_meV_per_atom": 325, "magnetic_order": "none"}, "notes_on_the_results": {"notes": ["Electrons, whose edge lies at a point near k = (0.28, 0.43, 0.53): 3.21 mₑ at 21° from [11−1], 38.1 at 12° from [1−11] and 58 at 13° from [011], with a harmonic mean of 8.46. Their density-of-states mass, with all bands and valleys, is 12.3 mₑ. At the edge's own wavevector, the next band lies 0.21 eV higher. Among the states within 0.1 eV of the edge, that vertical distance falls to zero.", "Holes, whose edge lies at the zone-boundary point k = (0.5, 0.5, 0): 0.66 mₑ at 18° from [11−1], 2.38 at 2° from [1−11] and 72 at 20° from [1−1−1], with a harmonic mean of 1.54. Their density-of-states mass, with all bands and valleys, is 3.12 mₑ. At the edge's own wavevector, the next band lies 0.45 eV lower. Among the states within 0.1 eV of the edge, that vertical distance falls to about 0.28 eV.", "The remaining notes are on the crystal's structure and ground state.", "In our tests on crystals of molecules, so narrow a gap in r²SCAN+rVV10 was typically 25 to 40% narrower than HSE06's, which may itself be too narrow."]}, "run_times": {"this_property": ["r²SCAN+rVV10 single point with band energies, 7 runs (64 atoms, 18 k-points): from 8 s (bands at 1 k-point) to 68 s (bands at 320 k-points) on 16 vCPUs (Intel Xeon), summing to 4.4 min.", "BoltzTraP2, band interpolation and Boltzmann transport (64 atoms, 4 bands, 629 irreducible k-points): 23 s on 4 vCPUs (AMD EPYC).", "Together these used 72 vCPU-minutes."]}}